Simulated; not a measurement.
{"formula": "Al2GeS", "space_group": "I-42d", "property": "Seebeck coefficient against doping and temperature", "of": {"carriers": "holes"}, "method": {"name": "Boltzmann equation at a constant relaxation time, on r²SCAN's bands with spin–orbit coupling", "program": "The DFT code and BoltzTraP2 26.3.1", "known_error": "In our only tests with gaps over 1 eV in r²SCAN, on three oxides and TiCoSb, whose gaps reach 2.2 eV, it fell short of all 14 measured coefficients, typically by a third."}, "notes": ["BoltzTraP2 interpolated the bands from 312 k-points that symmetry leaves distinct, and misses further points near the edges by about 1 meV.", "Each mass is that of one parabolic band with as many holes and the same conductivity or Seebeck coefficient.", "The values without an axis are for grains of all orientations side by side.", "While one sign of carrier conducts, the coefficient depends on how the relaxation time changes with energy, and not on its length. The second set of values has scattering in proportion to the density of states, which in doped crystals missed measurements by more, nearly always falling short, and sometimes had the wrong sign.", "Doping only moves the Fermi level in the static crystal's bands, which is crude at 10²¹ per cm³. Phonon drag and polarons are left out, and whether the crystal can be so doped or so heated isn't calculated.", "The remaining notes are on the crystal's structure and ground state.", "The gap in r²SCAN is typically 20 to 30% too narrow, by our tests."], "caution": "Some of these results are doubtful; see the notes after them.", "structure": {"cell": {"a": 5.563, "c": 11.317}, "sites": [["Al", "8d", 0.2485, 0.25, 0.125], ["Ge", "4a", 0, 0, 0], ["S", "4b", 0, 0, 0.5]], "relaxed_in": "r²SCAN", "starting_structure": "a calculated one from the Alexandria database"}, "values": {"net_doping_per_cm3": [1e+18, 1e+19, 1e+20, 1e+21], "seebeck_coefficient_microvolt_per_K": {"300 K": [606, 410, 230, 117], "600 K": [756, 558, 363, 189], "900 K": [812, 616, 419, 229]}, "seebeck_coefficient_with_scattering_by_density_of_states_microvolt_per_K": {"300 K": [505, 309, 127, -2], "600 K": [640, 442, 248, 92], "900 K": [701, 528, 333, 162]}, "seebeck_coefficient_by_axis_microvolt_per_K": {"a": {"300 K": [603, 407, 226, 113], "600 K": [750, 552, 358, 185], "900 K": [810, 614, 417, 228]}, "c": {"300 K": [612, 416, 237, 124], "600 K": [764, 566, 372, 197], "900 K": [816, 620, 423, 231]}}, "conductivity_over_relaxation_time_1e18_per_ohm_m_s": {"300 K": [0.04, 0.39, 3.7, 24], "600 K": [0.024, 0.24, 2.3, 20], "900 K": [0.019, 0.19, 1.9, 17]}, "conductivity_over_relaxation_time_by_axis_1e18_per_ohm_m_s": {"a": {"300 K": [0.038, 0.38, 3.5, 22], "600 K": [0.022, 0.22, 2.1, 18], "900 K": [0.017, 0.17, 1.7, 16]}, "c": {"300 K": [0.043, 0.42, 4.0, 28], "600 K": [0.027, 0.27, 2.7, 23], "900 K": [0.022, 0.22, 2.2, 21]}}, "undoped_seebeck_coefficient_microvolt_per_K": {"900 K": -453}, "undoped_seebeck_coefficient_with_scattering_by_density_of_states_microvolt_per_K": {"900 K": -808}, "undoped_seebeck_coefficient_by_axis_microvolt_per_K": {"a": {"900 K": -479}, "c": {"900 K": -409}}, "undoped_conductivity_over_relaxation_time_1e18_per_ohm_m_s": {"900 K": 0.0016}, "undoped_conductivity_over_relaxation_time_by_axis_1e18_per_ohm_m_s": {"a": {"900 K": 0.0015}, "c": {"900 K": 0.0017}}, "undoped_carriers_of_each_sign_per_cm3": {"900 K": 1.9e+16}, "fermi_level_below_the_valence_band_top_eV": {"300 K": [-0.11, -0.05, 0.02, 0.11], "600 K": [-0.31, -0.19, -0.07, 0.07], "900 K": [-0.53, -0.36, -0.18, 0.02]}, "conductivity_mass_in_electron_masses": {"300 K": [0.71, 0.72, 0.77, 1.2], "600 K": [1.2, 1.2, 1.2, 1.4], "900 K": [1.5, 1.5, 1.5, 1.6]}, "seebeck_mass_in_electron_masses": {"300 K": [2.4, 2.4, 2.7, 4.4], "600 K": [3.8, 3.8, 3.9, 4.4], "900 K": [4.0, 4.0, 4.0, 4.1]}, "highest_power_factor_over_relaxation_time_1e10_W_per_m_K2_s": {"300 K": 33, "600 K": 71, "900 K": 91}, "doping_at_that_power_factor_per_cm3": {"300 K": 1e+21, "600 K": 1e+21, "900 K": 1e+21}, "seebeck_coefficient_at_that_power_factor_microvolt_per_K": {"300 K": 117, "600 K": 189, "900 K": 229}, "gap_of_these_bands_eV": 1.48}, "ground_state": {"method": "r²SCAN", "program": "dft", "energy_above_hull_meV_per_atom": 41, "magnetic_order": "none"}, "notes_on_the_results": {"notes": ["The bands have a gap of 1.48 eV, against a gap of 1.49 eV without spin–orbit coupling.", "Within 0.3 eV of their top, the valence bands have maxima at a point near k = (0.36, 0.36, 0) (4 valleys), at the zone-boundary point k = (0.5, 0.5, 0) (2 valleys, in one spin–orbit branch, 0.09 eV lower), at a point near k = (0.31, 0, 0.44) (8 valleys, in one spin–orbit branch, 0.09 eV lower), at a point near k = (0.33, 0, 0.47) (8 valleys, in one spin–orbit branch, 0.11 eV lower) and further off at other points. Here k is in the reciprocal axes of the conventional cell. Valleys with a barrier of under 15 meV between them count as one. Where the coupling parts the spins, a valley that is named for a point may lie beside it.", "At 900 K and light doping, the undoped crystal's own electrons and holes shrink the second set's values, which then hang on the gap.", "The undoped values hang on the gap, and the coefficient above all on the assumption that electrons and holes have the same relaxation time. At 900 K they hold only for a perfect crystal, since a real one's defects can outnumber so few carriers. At 900 K the coefficient can be tens of μV/K off, since the sums count no state over 18 kT from the Fermi level. At 300 and 600 K the gap is too wide for the sums to give them.", "The highest power factor is sought among the dopings of 10¹⁷ to 10²¹ per cm³ that give the coefficient the carriers' own sign, and leave the Fermi level within 0.5 eV of the gap. At 300, 600 and 900 K it is still rising at one of those limits."]}, "run_times": {"this_property": ["r²SCAN+SOC single point with band energies, 3 runs (8 atoms, 75 k-points): from 13 s (bands at 8 k-points) to 1.7 min (bands at 151 k-points) on 4 vCPUs (Intel Xeon), summing to 2.4 min.", "r²SCAN+SOC single point with band energies (8 atoms, 75 k-points, bands at 163 k-points): 28 s on 16 vCPUs (Intel Xeon).", "BoltzTraP2, band interpolation and Boltzmann transport (8 atoms, 18 bands, 312 irreducible k-points): 20 s on 4 vCPUs (AMD EPYC).", "BoltzTraP2, band interpolation and search for valleys (8 atoms, 18 bands, 312 irreducible k-points): 20 s on 4 vCPUs (AMD EPYC).", "Together these used 20 vCPU-minutes."]}}